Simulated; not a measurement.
{"conductor": "Re (hcp)", "boundary": "(10-15)[1-210] symmetric tilt boundary", "disorientation_deg": 41, "series": ["The resistance of grain boundaries in Re (hcp): symmetric tilt about [1-210]", "The resistance of the (10-15)[1-210] symmetric tilt boundary in hcp conductors"], "method": "Landauer transmission at zero bias between two semi-infinite perfect crystals, from plane-wave PAW DFT in our DFT code, in r²SCAN, PBEsol, LAK (the meta-GGA of Lebeda, Aschebrock and Kümmel) and PBEsol+SOC (with spin–orbit coupling), all on one structure. The junction's potential comes from a slab of 129 atoms, with about 15 Å or more of each crystal, k-points that span 38 Å or more, a Gaussian smearing of 0.1 eV and no search for lower electronic states. Each crystal's potential comes from a bulk run of its own. The plane waves fade out smoothly around 420 eV in r²SCAN, 330 eV in PBEsol, 570 eV in LAK and 330 eV in PBEsol+SOC. The conductance per area, G, is averaged over the electrons' energies at 300 K, with the atoms at rest, and is summed over 923 inequivalent k-points in r²SCAN, which the program refined. With G₁ and G₂ the perfect crystals' ballistic conductances, the specific resistance is 1/G − (1/G₁ + 1/G₂)/2, a formula that takes the arriving electrons' directions to be randomised. 1 fΩ m² is 10⁻¹⁵ Ω m². In r²SCAN, PBEsol, LAK and PBEsol+SOC we left out the program's second self-consistent run, at 300 K and on refined k-points.", "structure_found_by": "The clean boundary is flat, ordered and at 0 K. 520 trials on interatomic potentials, ranked by the learned potential PET-MAD, proposed its forms. r²SCAN relaxed the best in a periodic bicrystal, whose boundaries are about 12 Å apart, and this is the lowest that ended soundly, or the simplest that ties with it. It was then set between two perfect crystals at r²SCAN's lattice, which were held at the offset of that bicrystal's grains, and r²SCAN relaxed the 24 Å between them again, in a slab with about 7 Å or more of each.", "tests": "On 15 ordered grain boundaries in 11 conductors, 25 Å of each crystal in the slab changed the resistance by at most 0.5%. Relaxing a region about 10 Å thicker around each of those boundaries changed its resistance by at most 2%. As a second code, SIESTA with TBtrans repeated 200 of our smaller ordered boundaries in PBEsol, on the same structures and by the same formula. Of those, 95 had a guest, and 183 were drawn at random. It gave no result on 2 more. Our DFT code's whole resistance differed from SIESTA's by a median 1.3%, and by at most 20%.", "lab_check": "This method missed its lab check. As a share of what measured polycrystals show for each boundary crossed, which is itself uncertain by up to twofold, the median resistance of clean coincidence boundaries was about 90% in Al, 20% in Cu and 20% in Ni. Against less certain measurements it was about 50% in Au and 80% in Mo. Aluminium's coherent twin resisted 9 times as much as in its one measurement, in each of two programs. Earlier studies by this method missed too, as real boundaries in bulk metals resisted more than the calculated ones.", "doubts": ["Some of these results are doubtful; see the notes after them."], "results": {"r²SCAN": {"specific_resistance_fOhm_m2": 1.13, "conductance_per_fOhm_m2": 0.5489, "perfect_crystal's_ballistic_conductance_per_fOhm_m2": 1.45, "percent_of_channels_reflected": 62.2, "program's_estimate_of_the_k_sum's_error_in_the_conductance_percent": 0.8}, "PBEsol": {"specific_resistance_fOhm_m2": 1.08, "conductance_per_fOhm_m2": 0.5677, "perfect_crystal's_ballistic_conductance_per_fOhm_m2": 1.47, "percent_of_channels_reflected": 61.4, "program's_estimate_of_the_k_sum's_error_in_the_conductance_percent": 0.7}, "LAK": {"specific_resistance_fOhm_m2": 1.24, "conductance_per_fOhm_m2": 0.511, "perfect_crystal's_ballistic_conductance_per_fOhm_m2": 1.4, "percent_of_channels_reflected": 63.4, "program's_estimate_of_the_k_sum's_error_in_the_conductance_percent": 0.8}, "PBEsol+SOC": {"specific_resistance_fOhm_m2": 1.47, "conductance_per_fOhm_m2": 0.4094, "perfect_crystal's_ballistic_conductance_per_fOhm_m2": 1.03, "percent_of_channels_reflected": 60.3, "program's_estimate_of_the_k_sum's_error_in_the_conductance_percent": 0.8}}, "range_across_methods_as_percent_of_their_mean": 31.8, "resistivity_that_one_such_boundary_across_a_line_every_10_nm_would_add_uOhm_cm": {"r²SCAN": 11.3, "PBEsol": 10.8, "LAK": 12.4, "PBEsol+SOC": 14.7}, "copper_calculated_likewise": {"boundary": "Σ5 (210)[001] symmetric tilt boundary", "specific_resistance_fOhm_m2": {"r²SCAN": 0.142, "PBEsol": 0.14, "LAK": 0.146}, "this_boundary's_over_that": {"r²SCAN": 8.0, "PBEsol": 7.7, "LAK": 8.5}}, "the_boundary": {"about": "In r²SCAN, for the clean boundary in the periodic bicrystal. A bond joins atoms within 3.32 Å. An atom is disturbed if its neighbours lie, as a root mean square, over a tenth of the shortest bond from their places in either grain. The grains are distorted even in their middles, so the bicrystal's two boundaries interact. ", "lattice_constants_A": [2.758, 2.758, 4.462], "energy_J_m2": 1.62, "excess_volume_A3_per_A2": 0.08, "repeat's_area_A2": 35.2, "the_boundary's_plane_is": "no mirror or glide plane", "disturbed_atoms_per_nm2": 42.7, "net_bonds_missing_per_nm2": 5.7, "shortest_distances_A": {"bicrystal": {"Re–Re": 2.49}, "bulk": {"Re–Re": 2.74}}}, "its_electrons": {"method": "r²SCAN", "percent_reflected_at_0.15_eV_below_the_Fermi_level_at_it_and_0.15_eV_above": [63, 62, 62], "least_and_most_Bader_charge_e": {"between_the_crystals": {"Re": [-0.09, 0.03]}, "in_the_lower_crystal": {"Re": 0.0}}}, "structure": {"repeat_in_the_plane_A": [[2.7583, 0.0, 0.0], [-1.3791, 12.7499, 0.0]], "lower_crystal": {"fills_the_heights_below_A": 0.252, "vectors_A": [[-2.7583, 0.0, 0.0], [1.3791, -12.7499, 0.0], [-1.3791, 2.2377, 0.836]], "atoms_A": [["Re", -0.719, 9.247, 5.755], ["Re", 0.66, 10.773, 3.944]]}, "atoms_between_A": [["Re", 0.658, 1.835, 0.589], ["Re", 0.659, 8.571, 0.735], ["Re", 2.041, 4.068, 1.429], ["Re", -0.718, 10.813, 1.561], ["Re", 0.658, 6.299, 2.27], ["Re", 2.034, 0.287, 2.423], ["Re", -0.722, 8.54, 3.122], ["Re", 0.661, 2.533, 3.238], ["Re", 0.658, 10.769, 3.943], ["Re", 2.043, 4.765, 4.095], ["Re", 0.654, 0.261, 4.773], ["Re", 0.657, 7.017, 4.891], ["Re", 2.041, 2.502, 5.61], ["Re", -0.737, 9.228, 5.817], ["Re", 0.634, 11.484, 6.579], ["Re", 0.67, 4.717, 6.477], ["Re", -0.709, 6.936, 7.222], ["Re", 0.69, 0.999, 7.434], ["Re", 0.678, 9.248, 8.184], ["Re", 2.06, 3.242, 8.225], ["Re", -0.86, 11.595, 8.92], ["Re", 0.689, 5.293, 9.26], ["Re", -0.672, 7.482, 9.733], ["Re", 2.035, 1.049, 9.805], ["Re", -0.533, 9.877, 10.698], ["Re", 0.68, 3.151, 10.773], ["Re", -0.682, 12.552, 11.653], ["Re", 2.093, 5.464, 11.746], ["Re", 0.744, 7.826, 11.92], ["Re", 0.745, 10.619, 12.855], ["Re", 2.101, 1.501, 13.149], ["Re", 0.723, 3.724, 13.313], ["Re", -0.631, 8.604, 14.033], ["Re", 0.723, 6.277, 14.155], ["Re", -0.649, 12.367, 14.512], ["Re", 2.1, 4.28, 15.477], ["Re", 0.728, 10.251, 15.559], ["Re", 0.722, 1.968, 15.828], ["Re", -0.664, 7.879, 16.411], ["Re", 0.727, 12.548, 16.909], ["Re", 0.721, 5.735, 17.151], ["Re", -0.654, 10.257, 17.854], ["Re", 2.101, 3.438, 17.94], ["Re", 0.723, 8.047, 18.743], ["Re", 0.723, 1.254, 18.695], ["Re", 2.1, 5.761, 19.497], ["Re", 0.723, 11.81, 19.609], ["Re", 0.721, 3.535, 20.323], ["Re", -0.658, 9.559, 20.476], ["Re", 2.101, 1.303, 21.108], ["Re", 0.721, 7.299, 21.325], ["Re", -0.657, 11.829, 22.005], ["Re", 2.1, 5.049, 22.111], ["Re", 0.72, 9.575, 22.85], ["Re", 0.72, 2.829, 22.971], ["Re", -0.659, 7.348, 23.702], ["Re", 2.098, 0.602, 23.806]], "upper_crystal": {"fills_the_heights_above_A": 24.152, "vectors_A": [[2.7583, 0.0, 0.0], [-1.3791, 12.7499, 0.0], [1.3791, -2.2377, 0.836]], "atoms_A": [["Re", 2.098, 3.503, 17.952], ["Re", 0.719, 1.977, 16.141]]}}, "notes_on_the_results": {"doubts": ["The bicrystal in which it was searched was distorted even in its grains' middles, so thicker grains may have another form.", "In the transmission's longer slab r²SCAN leaves a force of 0.17 eV/Å on a relaxed atom."]}, "run_times": ["r²SCAN relaxation between two leads, in our DFT code (89 atoms): 313 s on 32 vCPUs (Intel Xeon).", "r²SCAN transmission in our DFT code (129 atoms): 211 s on one H100.", "PBEsol transmission in our DFT code (129 atoms): 298 s on one H100.", "LAK transmission in our DFT code (129 atoms): 219 s on one H100.", "PBEsol+SOC transmission in our DFT code (129 atoms): 2,033 s on one H100."]}